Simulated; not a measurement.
{"property": "XPS core-level shifts at a defect", "host": "zinc-blende InP", "formula": "InP", "space_group": "F-43m", "defect": "Y on a site of In", "symbol": "Y_In(0)", "charge": 0, "series": ["Core-level shifts of the host's atoms around a guest on a site of In in zinc-blende InP"], "method": "Every value is calculated by DFT, and not measured, in the plane-wave PAW program VASP 6.6.1. The cell has 216 sites, on a lattice from r²SCAN in our DFT code, with one mean-value k-point, a cutoff of 320 eV and the PAW files In, P_GW and Y_sv. The In that gets a hole has In_d instead, whose d shell is in the valence, both with the hole and without, but not in the relaxation or the table of atoms. The start is the lowest state of this charge in an earlier search of many sites, shapes and spins, in r²SCAN and HSE06. Its relaxation is in the meta-GGA r²SCAN, as a closed shell. That state's bonds, charges and core levels are used to choose at most three atoms, within 5.5 Å of the defect. On that structure, r²SCAN, the screened hybrid HSE06 and the GGA PBEsol give each one's binding energy as the difference of two total energies (ΔSCF), without and with a whole core hole. Its electron leaves the cell, the valence electrons relax, and the atoms and the other core electrons are held. The hole has no spin, and there is no spin–orbit coupling. Such an energy holds a constant of the PAW file, so only its shift is given, from a reference in the same supercell. Our own code aligns each cell with the perfect one by its far atoms' core levels, and takes out the potential of a charged defect's images, as Kumagai and Oba's point charges (Phys. Rev. B 89, 195205) in the crystal's calculated static permittivity. Bader charges are from critic2, with the smooth valence density summed in the whole density's basins, so they can differ from all-electron ones. The warm-ups start from neutral atoms' density, which in a charged cell draws a harmless warning from VASP's mixer (BRMIX).", "definitions": "A positive shift is to a higher binding energy. It's that between two peaks of one sample, with one Fermi level, in the limit of few defects. A defect that moves the Fermi level also moves all the peaks together, which isn't counted. A charged defect's own potential is counted, with no screening by free carriers or by a nearby defect of the other sign. The initial-state part is from the Kohn–Sham core level in the ground state, and the screening part is the rest, which is negative where the electrons screen the hole better than at the reference. The final state is the one that an SCF with a closed shell reached, and there are no satellites, widths or intensities. Few atoms lie beside a dilute defect, so a shift doesn't show that its peak could be seen. A small v is a vacancy.", "lab_check": "This method missed its lab check, whose mark was a mean miss of 25%. On 36 shifts of a host's atom with one or two known bonds changed, r²SCAN's mean miss was 0.63 eV, or 56% of the measured shifts' mean size (59% in HSE06 and 52% in PBEsol). Of the 34 that were measured at 0.3 eV or more, it gave 33 the right sign and 1 almost no shift, but it gave the smaller shift of Si–H in silicon the wrong sign. All are lines of O, C, Si, Ge or As, so no metal's line was checked, and none was measured at a lone defect in a bulk crystal. They are of the same bond at a surface, at an interface or in a film, where its strain, screening and charge differ. Our shift was too large in 13 of the 14 where our defect was charged (mostly O–H), and too small in 15 of the 22 where it was neutral. On 6 shifts between two forms of a guest, mostly in heavily doped or implanted samples, r²SCAN's mean miss was 2.55 eV (89%), with every sign right. Most of that miss is from two shifts in SiO₂ between forms of opposite charge, which it made about 2.5 times too large.", "known_error": "In our tests in r²SCAN, a cell about twice as large moved 35 shifts at 16 charged defects by a mean 0.02 eV (1.5% of their mean size) and at most 0.08, and 12 shifts at 6 neutral ones by a mean 0.04 eV (6%) and at most 0.15, at a deep defect in silicon. A cutoff of 600 eV with harder PAW files for the light elements moved 20 shifts by a mean 0.01 eV (0.7%). Like atoms' core levels in the perfect cells differ by up to 0.04 eV, and mostly by under 0.01, so a shift of under 0.1 eV means little. Searching 47 defects again, with three times the random moves, found a state that was over 0.1 eV lower at 5 of their 154 stable charges (3%), all in oxides.", "notes": ["Y's own line isn't given, as this defect is the reference for Y's other forms in this crystal.", "With one k-point, atoms that should be alike beside a deep defect in silicon can differ in their places and shifts, and the most shifted of them is the one given. This host's narrow gap probably gives it the same error.", "In our tests on a few gas molecules, the frozen core of this PAW file for P made P 2p shifts about 8% larger than all-electron ΔSCF's in PySCF."], "lines": [{"line": "P 2p", "atom": "P5", "which": "the P whose bonds the defect changes most, or one of several such, which is on or near a site of its own, 2.7 Å from the nearest part of the defect", "neighbours_in_r²SCAN": "3 In at 2.55 Å and 1 Y at 2.68 Å", "Bader_charge_in_r²SCAN_e": -1.07, "against": "the line of P in the perfect crystal", "shift_eV": {"r²SCAN": -0.33, "HSE06": -0.34, "PBEsol": -0.32}, "agreement_between_methods": "The three methods agree on the sign. They span 0.02 eV, or 6% of their mean size.", "parts_in_r²SCAN_eV": {"initial_state": -0.45, "screening": 0.12}, "alignment_and_images_included_in_r²SCAN_eV": 0.0, "reference_sites_in_r²SCAN": [{"neighbours": "4 In at 2.56 Å", "Bader_charge_e": -0.82}]}, {"line": "In 3d", "atom": "In8", "which": "of the In at and around the defect, the one with the largest initial-state shift, which is on or near a site of its own, 4.2 Å from the nearest part of the defect", "neighbours_in_r²SCAN": "4 P at 2.55 to 2.56 Å", "Bader_charge_in_r²SCAN_e": 0.82, "against": "the line of In in the perfect crystal", "shift_eV": {"r²SCAN": 0.01, "HSE06": 0.01, "PBEsol": 0.01}, "agreement_between_methods": "The three methods agree that it's within 0.1 eV of zero. They span 0.00 eV.", "parts_in_r²SCAN_eV": {"initial_state": 0.01, "screening": 0.0}, "alignment_and_images_included_in_r²SCAN_eV": 0.0, "reference_sites_in_r²SCAN": [{"neighbours": "4 P at 2.56 Å", "Bader_charge_e": 0.82}]}], "structure_in_r²SCAN": {"shape": "One Y lies on a 4-fold site of In, with 4 P at 2.67 to 2.68 Å.", "largest_force_eV_per_Å": 0.03, "triplet_above_the_closed_shell_at_this_structure_and_k_point_eV": 1.72, "nearest_and_most_shifted_atoms": {"columns": "atom, x, y and z (Å from the defect's middle), Bader charge (e), and initial-state shift (eV; In 3d and P 2p) from its own site in the perfect crystal, or for one of the defect's own atoms from its reference. The initial-state shifts of In are rough here, with the d shell frozen, which has moved them by up to 0.6 eV, or more than their size", "rows": ["Y1 0.000 0.000 0.000 +1.82 –", "P2 -1.550 -1.540 1.541 -1.07 -0.44", "P3 1.542 -1.540 -1.550 -1.07 -0.44", "P4 1.541 1.551 1.542 -1.07 -0.44", "P5 -1.545 1.546 -1.544 -1.07 -0.45", "In6 -0.012 -2.979 2.980 +0.82 +0.01", "In7 2.980 0.013 2.979 +0.82 +0.01", "In8 2.980 -2.980 -0.012 +0.82 +0.01", "In9 -2.987 -2.979 0.002 +0.82 +0.00", "In10 0.002 -2.979 -2.987 +0.82 +0.00", "In11 2.979 2.988 0.003 +0.82 +0.01", "In12 -2.988 -0.002 2.980 +0.82 +0.00", "In13 2.980 -0.003 -2.988 +0.82 +0.01", "In14 0.001 2.989 2.979 +0.82 +0.00", "In15 -2.984 0.012 -2.986 +0.82 +0.00", "In16 -2.987 2.987 -0.011 +0.82 +0.00", "P17 1.474 -1.474 4.425 -0.82 +0.02", "P18 1.474 -4.425 1.474 -0.82 +0.02", "P19 4.425 -1.474 1.473 -0.83 +0.02", "P20 4.426 1.482 -1.482 -0.82 +0.02"]}, "primitive_cell_Å": ["2.9534 -2.9534 0.0000", "-2.9534 0.0000 -2.9533", "2.9534 2.9534 0.0000"], "supercell_matrix": [[-3, -6, -3], [-3, 0, 3], [-3, 0, -3]], "nearest_image_Å": 17.7}, "run_times": ["r²SCAN relaxation in VASP, with core levels and a triplet's single point (216 atoms): 924 s on 16 vCPUs (AMD EPYC).", "r²SCAN relaxation of the perfect cell in VASP, with core levels (216 atoms): 286 s on 16 vCPUs (Intel Xeon).", "r²SCAN single point in VASP, and its Bader charges in critic2, 2 runs (216 atoms): 374 to 446 s each on 16 vCPUs (AMD EPYC, Intel Xeon).", "r²SCAN single points without a core hole and with each, in VASP, from a semilocal warm-up, 4 runs (216 atoms): 657 to 1,050 s each on 16 vCPUs (AMD EPYC, Intel Xeon).", "HSE06 single point without a core hole, in VASP, from a semilocal warm-up, 4 runs (216 atoms): 1,668 to 2,700 s each on 16 vCPUs (AMD EPYC, Intel Xeon).", "HSE06 single point with a core hole, in VASP, from a semilocal warm-up, 4 runs (216 atoms): 2,195 to 3,000 s each on 16 vCPUs (AMD EPYC, Intel Xeon).", "PBEsol single points without a core hole and with each, in VASP, from a semilocal warm-up, 4 runs (216 atoms): 291 to 674 s each on 16 vCPUs (AMD EPYC, Intel Xeon).", "PBEsol single point without a core hole, in VASP, from a semilocal warm-up (216 atoms): 126 s on 16 vCPUs (Intel Xeon)."]}